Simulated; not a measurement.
{"formula": "Mg4RhPt2Au", "space_group": "R-3m", "property": "Bader charges", "method": {"name": "r²SCAN, with Bader's analysis of the density", "program": "our DFT code", "known_error": "In our tests on over 100 crystals, our DFT code's and VASP's mean charges of an element differed by 0.01 e in the median, and by about 0.3 e at most, in perchlorates, where our DFT code's match a calculation with all the electrons."}, "notes": ["A Bader charge is not an oxidation state: in a salt it's usually smaller, and in an alloy it also counts how the atoms share the space.", "Our own script averages the atoms' charges, and gives any maximum of the density on a bond between two like atoms of a non-metal or metalloid to those atoms.", "Electrons between the atoms, as in an electride, count as an atom's unless the density has a maximum there.", "The values leave out spin–orbit coupling."], "values": {"mean_charges_e": {"Mg": 1.62, "Rh": -1.33, "Pt": -1.87, "Au": -1.39}, "mean_basin_volumes_Å3": {"Mg": 5.2, "Rh": 23.6, "Pt": 27.6, "Au": 25.8}}, "structure": {"cell": {"a": 4.46, "c": 21.816}, "sites": [["Mg", "6c", 0, 0, 0.1224], ["Mg", "6c", 0, 0, 0.3727], ["Rh", "3a", 0, 0, 0], ["Pt", "6c", 0, 0, 0.2503], ["Au", "3b", 0, 0, 0.5]], "relaxed_in": "r²SCAN", "starting_structure": "a calculated one from the Alexandria database"}, "ground_state": {"method": "r²SCAN", "program": "our DFT code", "energy_above_hull_meV_per_atom": 32, "magnetic_order": "none"}, "run_times": {"this_property": ["Our DFT code, r²SCAN single point with Bader charges (8 atoms, 864 k-points): 21 s on 4 vCPUs (AMD EPYC)."]}}